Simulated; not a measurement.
{"material": "amorphous GeSe₄", "nominal_atomic_percent": {"Ge": 20.0, "Se": 80.0}, "how_its_cells_were_made": "A learned potential (a NEP) cooled 6 melts of about 100 atoms (starting temperature 1200 K) at 0.7 K/ps, under 0.3 GPa, and another, PET-MAD, annealed them. VASP, in r²SCAN+rVV10 without spin, then relaxed each glass's atoms and volume at 0 K. The melts were cooled under a load, which was chosen to bring six trial glasses near their measured densities. So fast a quench leaves more disorder than a real glass has, and the composition may really crystallise or unmix.", "cell": "Number 3 of 6. One cell's values scatter about the glass's.", "atoms_in_the_cell": {"Ge": 20, "Se": 80}, "structure": {"method": "A learned potential's quench, last relaxed in r²SCAN+rVV10 by our DFT code.", "cubic_cell_side_angstrom": 14.536, "positions_angstrom": {"Ge": [[4.45, 12.25, 8.47], [5.27, 13.13, 5.17], [2.88, 6.68, 6.55], [2.55, 12.44, 2.85], [1.55, 14.29, 8.16], [3.66, 4.63, 12.76], [6.92, 9.89, 7.63], [12.67, 9.02, 11.47], [14.43, 8.12, 5.73], [8.27, 6.48, 3.32], [5.48, 7.12, 14.18], [0.24, 11.53, 10.05], [0.46, 0.02, 0.84], [8.0, 12.66, 12.81], [11.14, 5.42, 1.72], [0.39, 0.24, 4.5], [11.64, 3.75, 10.29], [4.45, 10.25, 0.94], [10.93, 3.17, 13.76], [8.56, 1.08, 12.0]], "Se": [[4.5, 3.1, 3.36], [12.39, 5.19, 5.47], [4.36, 1.59, 0.23], [1.87, 8.79, 6.86], [2.93, 9.23, 13.95], [12.37, 2.8, 8.23], [1.13, 1.49, 2.59], [8.59, 2.63, 13.77], [4.62, 8.54, 12.47], [0.6, 7.23, 3.64], [1.95, 12.7, 0.56], [0.32, 0.76, 9.94], [10.06, 13.84, 12.5], [5.33, 8.41, 8.67], [11.33, 10.97, 11.31], [0.98, 1.24, 13.42], [11.74, 2.17, 1.28], [5.25, 6.84, 6.89], [10.21, 4.82, 6.18], [1.78, 1.13, 6.22], [3.71, 11.75, 6.28], [6.61, 9.72, 5.25], [3.86, 5.58, 0.41], [14.38, 10.24, 14.44], [5.89, 6.54, 3.28], [6.28, 8.77, 1.19], [12.71, 0.61, 8.99], [6.56, 14.31, 11.89], [7.53, 12.34, 0.59], [1.35, 4.53, 12.2], [5.77, 4.55, 4.64], [8.01, 0.96, 5.42], [8.81, 6.65, 5.65], [9.63, 0.13, 6.9], [8.85, 8.78, 8.55], [11.44, 13.66, 3.96], [2.41, 5.84, 4.34], [13.04, 12.63, 11.21], [13.02, 5.67, 10.54], [12.06, 2.11, 11.97], [3.77, 14.44, 9.08], [7.8, 10.77, 11.4], [3.37, 10.24, 3.06], [5.35, 3.99, 9.7], [11.17, 5.52, 13.88], [10.99, 9.15, 5.7], [8.67, 2.13, 9.84], [5.92, 0.56, 6.39], [6.83, 12.11, 8.48], [11.45, 7.57, 2.67], [7.24, 11.86, 4.57], [12.68, 0.88, 4.85], [7.44, 5.95, 13.57], [12.78, 13.62, 0.53], [13.08, 10.04, 5.22], [12.9, 3.96, 2.3], [0.56, 12.46, 4.13], [3.5, 3.41, 8.17], [3.51, 10.65, 9.99], [10.64, 10.11, 7.9], [9.1, 4.44, 2.45], [14.48, 9.19, 9.94], [13.41, 6.53, 7.15], [11.26, 7.28, 10.64], [2.0, 5.15, 8.21], [6.03, 2.19, 1.75], [0.55, 12.17, 7.76], [9.11, 9.17, 12.56], [2.17, 12.02, 11.33], [9.27, 8.27, 2.07], [4.83, 2.55, 12.66], [7.85, 7.33, 11.73], [0.52, 3.5, 14.11], [4.57, 5.83, 10.87], [4.1, 14.12, 3.36], [9.32, 4.31, 10.36], [5.22, 12.41, 0.21], [13.17, 8.37, 13.7], [10.53, 12.73, 5.93], [12.94, 11.44, 1.34]]}}, "density": {"method": "The volume that VASP's r²SCAN+rVV10 gave after the learned potential's quench.", "known_error": "It was about 4% under the measured density in 32 chalcogenide glasses and films.", "g_per_cm3": 4.2}, "thermal_conductivity": {"method": "Calculated by the harmonic theory of Allen and Feldman, in r²SCAN+rVV10 without spin, by our plane-wave PAW DFT code. That relaxed the cell's atoms again at its volume, to 0.003 eV/Å, and found its force constants by perturbation theory, at 300 eV and Γ. They were interpolated to 4×4×4 wavevectors, with the long-ranged forces of the Born charges. A mode's diffusivity sums its couplings to the others by the heat flux, and we gave that sum's delta function a Gaussian's standard deviation of 0.37 meV, which is four spacings of the lower half of the modes. The modes have Bose–Einstein statistics, and the structure is frozen at every temperature. Anharmonicity, the long free paths of sound waves, any electrons' heat and a film's interfaces are left out.", "known_error": "It usually reads low, and it failed its check on changes. For about 35 chalcogenide glasses and films at room temperature, it gave a median of about 0.75 of the measured value, and 0.6 to 1.15 for eight in ten. Most bulk selenides read about 0.7, as did Ge₂Sb₂Te₅, the best-measured film, while one laboratory's films and two Te-rich glasses mostly read high. It followed the changes among bulk Ge–Ga–Se glasses, but among like tellurides it did worse than assuming none. Other temperatures are unchecked, and many such glasses soften or crystallise below 600 K.", "at_300_k_w_per_m_k": 0.128, "along_x_y_and_z_at_300_k_w_per_m_k": [0.141, 0.131, 0.113], "by_temperature_w_per_m_k": {"100 K": 0.115, "150 K": 0.123, "200 K": 0.126, "250 K": 0.127, "300 K": 0.128, "400 K": 0.129, "500 K": 0.13, "600 K": 0.13}}, "dielectric_response": {"method": "Perturbation theory in r²SCAN+rVV10 by our DFT code, on one shifted k-point, with the ions' part from the harmonic modes at Γ. One soft mode can dominate that part in a cell.", "known_error": "These weren't checked against measurements, and defect levels in a quenched cell's gap can inflate them. In 99 chalcogenide cells the electronic constant was a median 6% above that of a method in VASP, and the static one 9%.", "electronic_dielectric_constant": 6.41, "static_dielectric_constant": 8.09, "mean_born_charges_e": {"Ge": 2.38, "Se": -0.59}}, "run_times": ["r²SCAN+rVV10 relaxation, perturbation theory with a field and Allen–Feldman sums in our DFT code (100 atoms): 1,079 s on 16 vCPUs (AMD EPYC)."]}